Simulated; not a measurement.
{"formula": "CsLi2NbS4", "space_group": "I-42m", "property": "spin–orbit splittings at the band edges", "method": {"name": "r²SCAN with spin–orbit coupling", "program": "dft", "known_error": "In our tests on 11 semiconductors with no atom heavier than tellurium, r²SCAN's split-off energies were typically 5% under the measured ones (in Carrier and Wei, arXiv:cond-mat/0403409), while its gaps are usually too narrow, and its spin splittings have had only one test against measurement (Sakano et al., arXiv:1205.3005)."}, "notes": ["The bands, and so the gap, were made self-consistent with spin–orbit coupling, with no atom moved.", "Coordinates of k are in the reciprocal axes of the conventional cell.", "The remaining notes are on the crystal's structure and ground state.", "The gap in r²SCAN+rVV10 is typically 20 to 30% too narrow, by our tests."], "structure": {"cell": {"a": 6.831, "c": 8.849}, "sites": [["Cs", "2a", 0, 0, 0], ["Li", "4d", 0, 0.5, 0.25], ["Nb", "2b", 0, 0, 0.5], ["S", "8i", 0.1884, 0.1884, 0.3441]], "relaxed_in": "r²SCAN+rVV10", "starting_structure": "a calculated one from the Alexandria database"}, "values": {"r²SCAN_gap_without_the_coupling_eV": 2.36, "r²SCAN_gap_with_the_coupling_eV": 2.36, "valence_top_at": "zone-boundary point k = (0.5, 0.5, 0)", "conduction_bottom_at": "zone-boundary point k = (0, 0, 1)", "valence_spin_splitting_meV": 0, "valence_spin_splitting_coefficient_α_eV_Å": 0.06, "conduction_spin_splitting_meV": 0, "conduction_spin_splitting_coefficient_α_eV_Å": "under 0.05"}, "ground_state": {"method": "r²SCAN+rVV10", "program": "dft", "energy_above_hull_meV_per_atom": 80, "magnetic_order": "none"}, "notes_on_the_results": {"notes": ["Without the coupling, neither edge is a threefold level that lies clear of the other bands, so no split-off energy is given.", "Spins at the valence edge: the band's two branches lie within 1 meV of each other. Near the zone-boundary point k = (0.5, 0.5, 0) they part by 2αk, with a linear coefficient α of 0.06 eV Å along [1 −1 0], under 0.05 along [1 1 0], and next to nothing at right angles to both. The spins mix Rashba's pattern with Dresselhaus's. Their component along any one axis makes up at most 88% of their squared length, with each direction of k weighted by its splitting squared. The points that are equivalent to it, or nearly, have other axes, and over them all the share is 50%. Rashba's pattern makes up 18% of the spins' squared length, with the same weights.", "Spins at the conduction edge: the band's two branches lie within 1 meV of each other. Near the zone-boundary point k = (0, 0, 1) they have no splitting that is linear in k, or one with a coefficient under 0.05 eV Å."]}, "run_times": {"this_property": ["r²SCAN single point, 2 runs (8 atoms): 8 s (75 k-points) and 12 s (192 k-points) on 4 vCPUs (Intel Xeon).", "r²SCAN single point with band energies, 2 runs (8 atoms, 75 k-points): 7 s (bands at 22 k-points) and 12 s (bands at 59 k-points) on 4 vCPUs (Intel Xeon).", "r²SCAN+SOC single point with band energies (8 atoms, 75 k-points, with a search for the band edges over many further k-points): 22 s on 16 vCPUs (Intel Xeon).", "Together these used 8.5 vCPU-minutes."]}}